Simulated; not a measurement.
{"formula": "ScZrPt2", "space_group": "Amm2", "property": "plasma frequency and Fermi velocity", "method": {"name": "r²SCAN", "program": "The DFT code and BoltzTraP2 26.3.1", "known_error": "In our tests on 28 metals, its plasma frequencies missed the measured ones by 13% in the median and were mostly too high, most of all in the magnets Fe and FeSn, at 1.7 and 2.6 times the measured."}, "notes": ["BoltzTraP2 interpolated the bands from 1120 irreducible k-points. The sums over the Fermi surface are at 300 K, without spin–orbit coupling. The plasma frequency is Drude's, unscreened. All electrons are taken to have one mean free path λ, which isn't calculated. Correlations that make electrons heavier are left out."], "structure": {"cell": {"a": 4.33, "b": 3.419, "c": 10.18}, "sites": [["Sc", "2a", 0, 0, 0], ["Zr", "2b", 0.5, 0, 0.2828], ["Pt", "2a", 0, 0, 0.7327], ["Pt", "2b", 0.5, 0, 0.5501]], "relaxed_in": "r²SCAN", "starting_structure": "a calculated one from the Alexandria database"}, "values": {"plasma_frequency_eV": 4.09, "rms_fermi_velocity_1e5_m_per_s": 4.57, "resistivity_times_mean_free_path_1e-16_ohm_m2": 14.3, "lowest_plasma_frequency_eV": 3.59, "highest_plasma_frequency_eV": 4.46, "resistivity_times_mean_free_path_along_best_axis_1e-16_ohm_m2": 12.8, "resistivity_times_mean_free_path_along_worst_axis_1e-16_ohm_m2": 17.4}, "ground_state": {"method": "r²SCAN", "program": "dft", "energy_above_hull_meV_per_atom": 21, "magnetic_order": "none"}, "notes_on_the_results": {"notes": ["The plasma frequency is 4.46 eV along b, 4.17 along a and 3.59 along c, with a root mean square of 4.09. On their own k-mesh, these sums have 0.58 states per eV and atom at the Fermi level.", "The resistivity times λ is 12.8 × 10⁻¹⁶ Ω m² along b, 13.4 along a and 17.4 along c, with a harmonic mean of 14.3."]}, "run_times": {"this_property": ["r²SCAN single point with band energies, 4 runs (4 atoms, 576 k-points): from 18 s (bands at 192 k-points) to 26 s (bands at 320 k-points) on 4 vCPUs (AMD EPYC), summing to 95 s.", "r²SCAN single point with band energies (4 atoms, 576 k-points, bands at 1,120 k-points): 13 s on 16 vCPUs (AMD EPYC).", "BoltzTraP2, band interpolation and Boltzmann transport, 3 runs (4 atoms, 3 bands): from 6 s (192 irreducible k-points) to 9 s (1,120 irreducible k-points) on 4 vCPUs (AMD EPYC), summing to 21 s.", "Together these used 11 vCPU-minutes."]}}